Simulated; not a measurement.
{"formula": "K4Pa3UO12", "space_group": "Im-3m", "property": "band gap", "method": {"name": "HSE06, without phonons or spin–orbit coupling", "program": "dft", "known_error": "We have no test on such magnets, and in our tests on four magnetic dioxides of actinides HSE06 missed the measured gap by 0.3 eV on average."}, "notes": ["Whether the gap is direct is left open, since the calculated cell is nearly 4 copies of a smaller one, whose bands it folds together.", "Spin–orbit coupling, which is left out, splits a partly filled f shell, and may change this gap markedly.", "The remaining notes are on the crystal's structure and ground state.", "Few compounds of Pa have been made, so a missing competing phase is likelier than usual.", "A partly filled 5f shell has several states in r²SCAN, and a calculation can end in one that is up to 0.1 eV per atom above the lowest, with another gap and another ranking of the magnetic orders.", "The ground state's moments on uranium are the spins alone, without the orbital moments that spin–orbit coupling brings. The real moments on uranium, and their order, may be quite different, or they may vanish.", "r²SCAN puts the filled 5f levels of uranium too high and the empty ones too low, so the real gap may be much wider than r²SCAN's, as it was by 1.5 to 2 eV in our tests of three dioxides.", "r²SCAN can choose the wrong magnetic order, or give one to a crystal that really has none."], "caution": "The crystal's structure or ground state is in some doubt; see the notes after the results.", "structure": {"cell": {"a": 8.687}, "sites": [["K", "8c", 0.25, 0.25, 0.25], ["Pa", "6b", 0, 0.5, 0.5], ["U", "2a", 0, 0, 0], ["O", "12d", 0.25, 0, 0.5], ["O", "12e", 0.2486, 0, 0]], "relaxed_in": "r²SCAN", "starting_structure": "a calculated one from the Alexandria database"}, "values": {"band_gap_eV": 4.02, "gap_type": null, "least_direct_gap_eV": null, "band_gap_with_spin_orbit_eV": null}, "ground_state": {"method": "r²SCAN", "program": "dft", "energy_above_hull_meV_per_atom": 1, "band_gap_eV": 1.78, "band_gap_with_spin_orbit_eV": 1.47, "magnetic_order": "ferromagnetic", "kind_of_order_is_decided_in_this_method": false}, "notes_on_the_results": {"notes": ["HSE06 with spin–orbit coupling isn't set up here for magnets. The change that the coupling makes in r²SCAN would leave a gap of 3.71 eV, but what it does to this partly filled shell there needn't hold in HSE06.", "The remaining notes are on the crystal's structure and ground state.", "The magnetic order is undecided, since the lowest states are too close to rank with confidence. The spins lie 7.5 Å or more apart and hardly couple, so they would be paramagnetic at all but the lowest temperatures."]}, "run_times": {"this_property": ["HSE06 single point with band energies, 2 runs (20 atoms, 3×3×3 k-mesh, bands at 3 k-points, spin-polarised): 1.8 to 2.3 min each on 16 vCPUs (AMD EPYC).", "PBEsol+U single point, 2 runs (20 atoms, 2×2×2 k-mesh, spin-polarised): 12 to 14 s each on 4 vCPUs.", "PBEsol+U search for the lowest filling of the orbitals (20 atoms, 2×2×2 k-mesh, spin-polarised, light settings): 99 s on 4 vCPUs (Intel Xeon).", "Together these used 73 vCPU-minutes."]}}